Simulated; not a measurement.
{"formula": "Li4ZrTiO6", "space_group": "C2", "property": "band gap", "method": {"name": "HSE06, without phonons or spin–orbit coupling, but for the values that name the coupling", "program": "dft"}, "notes": ["HSE06's band edges were sought on its k-mesh, at points where the ground state's bands lie at or near their edges, and where its own levels pointed to a narrower gap. So a place that symmetry doesn't fix is usually taken from those bands, and is only rough.", "Coordinates of k are in the reciprocal axes of the conventional cell."], "values": {"band_gap_eV": 5.05, "gap_type": "indirect", "valence_top_at": "near k = (0.24, 0.19, −0.07)", "conduction_bottom_at": "zone-boundary point k = (0, 1, 0)", "least_direct_gap_eV": 5.12, "least_direct_gap_at": "zone-boundary point k = (0, 1, 0)", "band_gap_with_spin_orbit_eV": 5.05}, "structure": {"cell": {"a": 5.229, "b": 9.084, "c": 5.127, "beta": 109.44}, "sites": [["Li", "2a", 0, 0, 0], ["Li", "2a", 0, 0.3149, 0], ["Li", "2a", 0, 0.6879, 0], ["Li", "2b", 0, 0.1654, 0.5], ["Zr", "2b", 0, 0.4992, 0.5], ["Ti", "2b", 0, 0.834, 0.5], ["O", "4c", 0.2226, 0.6719, 0.7354], ["O", "4c", 0.2364, 0.837, 0.2709], ["O", "4c", 0.2385, 0.982, 0.7298]], "relaxed_in": "r²SCAN", "starting_structure": "a calculated one from the Open Quantum Materials Database"}, "ground_state": {"method": "r²SCAN", "program": "dft", "energy_above_hull_meV_per_atom": 22, "band_gap_eV": 3.85, "magnetic_order": "none"}, "notes_on_the_results": {"notes": ["Spin–orbit coupling doesn't change the gap in r²SCAN on this structure, and so is taken not to change HSE06's."], "on_the_method": {"known_error": "In our tests on 35 oxides of early transition metals to which it gave over 4 eV, HSE06's gap was always wider than the measured one, mostly an edge of absorption, by 1.0 eV on average."}}, "run_times": {"this_property": ["HSE06 single point with band energies (12 atoms, 40 k-points, bands at 6 k-points): 7 s on 16 vCPUs (AMD EPYC).", "r²SCAN+SOC single point with band energies (12 atoms, 100 k-points, with a search for the band edges over many further k-points): 8 s on 16 vCPUs (AMD EPYC).", "Together these used 4.0 vCPU-minutes.", "Of these, the runs added for a study of the band edges with spin–orbit coupling (methods run: r²SCAN+SOC) used 2.1 vCPU-minutes.", "A calculation may also rest on runs that weren't added for it."]}}